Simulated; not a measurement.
{"formula": "ZnMnSnO4", "space_group": "P4_122", "property": "electric field gradients and quadrupole couplings", "method": {"name": "r²SCAN+U (U = 1.7 eV on Mn)", "program": "dft", "known_error": "In our tests on 74 crystals, none a known magnet or with a U, 83 quadrupole couplings lay typically 10% from the measured ones, but small ones can be far off, and in four salts with nearly degenerate d orbitals Fe's Mössbauer splittings were mostly 1.6 to 3 times too large."}, "notes": ["The gradients are for atoms at rest. Vzz is the tensor's principal value of largest size. A coupling is the size of eQVzz/h, for the isotope's tabulated quadrupole moment Q (Stone, IAEA, INDC(NDS)-0833, 2021). A site's number counts its element's sites in the structure's order.", "Spin–orbit coupling is left out, which can move the gradients at and beside Sn. In our tests it moved some heavy elements' by next to nothing, and Bi's in Bi₂Se₃ by over half.", "The gradients are those of the magnetic state, whose order, uneven filling of the orbitals or slight distortion can give a site a gradient or an asymmetry that the structure's symmetry forbids. Where it makes a site's atoms differ, the largest is given. An NQR line leaves out the hyperfine field of that order, which would split it.", "The remaining notes are on the crystal's structure and ground state.", "In our tests on oxides of divalent Mn or Ni, the gap in r²SCAN with a U was mostly too narrow, by up to 1.8 eV.", "r²SCAN+U can choose the wrong magnetic order, or give one to a crystal that really has none."], "caution": "Some of these results are doubtful; see the notes after them.", "structure": {"cell": {"a": 6.223, "c": 8.7}, "sites": [["Zn", "4c", 0.2573, 0.2573, 0.375], ["Mn", "4a", 0, 0.2263, 0], ["Sn", "4b", 0.5, 0.2362, 0], ["O", "8d", 0.0098, 0.2628, 0.7494], ["O", "8d", 0.262, 0.4779, 0.9884]], "relaxed_in": "r²SCAN+U (U = 1.7 eV on Mn)", "starting_structure": "a calculated one from the Open Quantum Materials Database"}, "values": {"sites": {"Zn": {"Vzz_1e21_V_per_m2": 1.97, "asymmetry": 1.0, "isotope": "67Zn", "quadrupole_coupling_size_MHz": 5.8, "highest_NQR_line_MHz": 1.54}, "Mn": {"Vzz_1e21_V_per_m2": -1.28, "asymmetry": 0.68, "Vzz_axis": "at 41° to its shortest bond (to O)", "isotope": "55Mn", "quadrupole_coupling_size_MHz": 10.2, "highest_NQR_line_MHz": 2.84}, "Sn": {"Vzz_1e21_V_per_m2": 2.74, "asymmetry": 0.02}, "O1": {"Vzz_1e21_V_per_m2": 5.86, "asymmetry": 0.74, "isotope": "17O", "quadrupole_coupling_size_MHz": 3.63, "highest_NQR_line_MHz": 1.0}, "O2": {"Vzz_1e21_V_per_m2": -5.47, "asymmetry": 0.11, "isotope": "17O", "quadrupole_coupling_size_MHz": 3.39, "highest_NQR_line_MHz": 1.01}}}, "ground_state": {"method": "r²SCAN+U", "program": "dft", "energy_above_hull_meV_per_atom": 11, "magnetic_order": "antiferromagnetic"}, "notes_on_the_results": {"notes": ["By Löwdin's projections, Mn's d orbitals hold 5.25 electrons, and dxy + dx²−y² − (dxz + dyz)/2 − dz² is −0.01, with z along the axis of Vzz. These counts move charge from anions to cations, so they compare only between sites with like neighbours, and to about 0.03 electron. A positive imbalance makes Vzz more positive, but uneven p orbitals, which aren't counted, often outweigh it.", "Where the asymmetry is near 1, Vzz's sign and axis say little.", "The remaining notes are on the crystal's structure and ground state.", "The crystal lies 11 meV per atom above another structure of this formula, one from OQMD in space group P4_122 too but with its atoms arranged differently."]}, "run_times": {"this_property": ["r²SCAN+U single point with electric field gradients (56 atoms, 54 k-points, spin-polarised): 62 s on 16 vCPUs (AMD EPYC).", "r²SCAN+U single point (56 atoms, 54 k-points, spin-polarised): 86 s on 16 vCPUs (AMD EPYC).", "Together these used 39 vCPU-minutes."]}}